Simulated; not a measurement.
{"guest": "O", "face": "Ir(111)", "about": "O on the face and between the atoms under it. That bears on whether it gathers at the face of a growing film of Ir, or is buried in it. The face was cut from the crystal with a = 3.86 Å.", "coverage": "3 O atoms in the cell, or 5.2 on each nm². One goes under the face while the others stay on their sites.", "method": "Plane-wave PAW DFT in VASP 6.6.1, with its usual datasets at 450 eV. rev-vdW-DF2 made the structures, from the proposals of the learned potential PET-MAD. RPBE, BEEF-vdW and r²SCAN+rVV10 are single points on those, with all lengths scaled to each one's own lattice. The face is an ideal one, in a small cell with no other defect, and energies are electronic unless they say otherwise. The slab is Ir54, 11.1 Å thick with its lowest 18 atoms held, in a cell of 0.58 nm² by 24.6 Å. Its k-mesh is 3×3 for structures and 4×4 shifted for energies, which are extrapolated from a Gaussian smearing of 0.2 eV, and have a dipole correction. The slab's runs have no spin, and each state was tested for a magnet from one start in rev-vdW-DF2. Against rev-vdW-DF2's, lengths are +0.7% in RPBE, +0.6% in BEEF-vdW, -0.4% in r²SCAN+rVV10. A depth is measured from the surface that a ball of radius 4 Å traces as it rolls over the film's nuclei. An atom is on the face where that is negative, shallow down to 2.15 Å, and deep from there to 4.3 Å.", "search": "PET-MAD relaxed 64 layers on the lone atom's sites, and DFT 2 of them. The layer is the lowest whose atoms all stay apart and on the face. The atom that goes under is PET-MAD's most weakly bound, among those whose removal moves no other by over 0.9 Å, if there are any. PET-MAD relaxed 249 starts of that atom, on the face and under it, and found 31 minima that leave the other atoms on their sites. DFT relaxed the lowest few of each zone. A zone's state is the lowest that ended there. Any structure in which whole planes of the film had slid was set aside, even if lower, since these values are for the unfaulted film. PET-MAD then tried 40 bands between near minima, and 48 pushes of the atom. A top is the highest saddle that DFT converged on the lowest route that was found between two states, and was followed down on both sides. A route may begin at any site on the face whose depth is less than −0.8 Å, since moves along the face are taken to be easier. A lower state or route may exist, and a hop this near the face needn't have the bulk's barrier.", "known_errors": ["Our check against measurements, mostly quoted ones, had only lone atoms in pure metals, with no halogen and only two on a lattice site. It added the interstitials' zero-point energies. For the deepest H's energy against the enthalpy of solution in the bulk, in 14 cases (H), rev-vdW-DF2 was off by a mean 0.11 eV (24% of their mean size), and by 21% in the changes between them, which met our mark. The first figure is 42% in RPBE, 52% in BEEF-vdW and 23% in r²SCAN+rVV10. For the face's state against the deepest, beside the enthalpy of segregation, in 15 cases (C, S, Si and H), rev-vdW-DF2 was off by a mean 0.29 eV (23% of their mean size), and by 56% in the changes between them, which missed our mark. The first figure is 25% in RPBE, 25% in BEEF-vdW and 30% in r²SCAN+rVV10. Those on a lattice site were off by 0.70 eV (50%) and 0.75 eV (79%), against measurements that we had marked beforehand as weak.", "For the barriers against measured ones, most of which are of diffusion in the bulk and were set beside the inner hop's, in 15 cases (C, H, N and O), rev-vdW-DF2 was off by a mean 0.24 eV (18% of their mean size), and by 34% in the changes between them, which missed our mark. The first figure is 17% in RPBE, 19% in BEEF-vdW and 19% in r²SCAN+rVV10.", "In random samples, the differences between a case's states and tops moved by a mean 0.01 eV (1% of their mean size) and at most 0.10 eV, in 174 cases, with two more k-points each way in rev-vdW-DF2. Lone atoms' formation energies then moved by a mean 0.01 eV (1% of their mean size) and at most 0.14 eV, in 171 cases. The Bader charges' grid wasn't tested.", "Our DFT code, a second code with its own datasets, differed on the energies between states and tops by a mean 0.02 eV (1% of their mean size) and at most 0.14 eV, in 122 cases, and in r²SCAN+rVV10 by a mean 0.02 eV (1% of their mean size) and at most 0.15 eV, in 122 cases. It didn't repeat the formation energies.", "On lattice sites, a larger slab moved those differences in rev-vdW-DF2 by a mean 0.11 eV (13% of their mean size) and at most 0.53 eV, in 18 cases, and the formation energies by a mean 0.09 eV (5% of their mean size) and at most 0.59 eV, in 20 cases.", "Between the atoms, a larger slab moved those differences in rev-vdW-DF2 by a mean 0.08 eV (4% of their mean size) and at most 0.37 eV, in 9 cases, and the formation energies by a mean 0.05 eV (4% of their mean size) and at most 0.20 eV, in 9 cases.", "With three times the starts, on the same potential, 1 of 119 states and 1 of 15 tops were new or over 0.05 eV lower."], "states": {"on the face": {"mean_formation_energy_eV": {"from": "H2O less H2, in the gas", "rev-vdW-DF2": 0.55, "RPBE": 0.93, "BEEF-vdW": 0.74, "r²SCAN+rVV10": 0.6, "range": "0.38 eV, 54% of their mean size", "signs": "agree"}, "in_rev-vdW-DF2": {"depth_Å": -1.66, "height_over_the_clean_face's_outermost_atoms_Å": 1.37, "nearest_neighbours_Å": {"Ir": [2.07, 2.07, 2.07]}, "nearest_other_guest_Å": 4.73, "bader_charge_e": -0.7, "largest_move_of_a_film_atom_Å": 0.04, "strain_energy_of_the_film_without_its_guests_on_the_structures_mesh_eV": 0.13, "wavenumbers_cm-1": "337 340 508", "it_and_its_neighbours_Å": "O 0.00 0.00 1.37; Ir 0.00 -1.58 0.03; Ir 1.37 0.79 0.03; Ir -1.37 0.79 0.03; O 0.00 -4.73 1.37; O -4.10 -2.36 1.37"}}, "shallow": {"energy_over_that_on_the_face_eV": {"rev-vdW-DF2": 2.84, "RPBE": 2.87, "BEEF-vdW": 2.75, "r²SCAN+rVV10": 2.78, "range": "0.12 eV, 4% of their mean size", "signs": "agree"}, "in_rev-vdW-DF2": {"depth_Å": 0.31, "height_over_the_clean_face's_outermost_atoms_Å": -0.36, "nearest_neighbours_Å": {"Ir": [1.91, 2.0, 2.0, 2.01]}, "nearest_other_guest_Å": 2.54, "bader_charge_e": -0.86, "largest_move_of_a_film_atom_Å": 0.55, "strain_energy_of_the_film_without_its_guests_on_the_structures_mesh_eV": 2.44, "wavenumbers_cm-1": "556 570 659", "it_and_its_neighbours_Å": "O 0.00 0.00 -0.36; Ir -1.48 -0.85 0.51; Ir 1.67 -0.90 0.27; Ir 0.05 1.90 0.27; Ir 0.05 0.03 -2.37; O -2.95 -1.70 1.55; O 1.55 0.89 1.44"}}, "deep": {"energy_over_that_on_the_face_eV": {"rev-vdW-DF2": 3.79, "RPBE": 3.83, "BEEF-vdW": 3.72, "r²SCAN+rVV10": 3.77, "range": "0.11 eV, 3% of their mean size", "signs": "agree"}, "in_rev-vdW-DF2": {"depth_Å": 3.54, "height_over_the_clean_face's_outermost_atoms_Å": -3.64, "nearest_neighbours_Å": {"Ir": [1.95, 1.95, 1.96, 1.96]}, "nearest_other_guest_Å": 5.33, "bader_charge_e": -0.85, "largest_move_of_a_film_atom_Å": 0.5, "strain_energy_of_the_film_without_its_guests_on_the_structures_mesh_eV": 2.43, "wavenumbers_cm-1": "623 626 659", "it_and_its_neighbours_Å": "O 0.00 0.00 -3.64; Ir 0.02 0.01 -1.69; Ir 1.52 0.88 -4.49; Ir -1.55 0.88 -4.45; Ir -0.01 -1.78 -4.45; O -2.82 -1.63 1.52; O 1.40 0.81 1.44"}}}, "barriers": {"rates": "By transition-state theory for one atom, at kT/h over the highest in free energy of the top and the two states, with no tunnelling or count of equivalent paths. Only that atom vibrates, harmonically and as in rev-vdW-DF2, with modes under 50 cm⁻¹ raised to that. At a top it has the two modes across its own motion.", "°C": [200, 300, 400], "from the face to the shallow state": {"route": "PET-MAD's route has 3 saddles, of which DFT tried the highest 3.", "inward": {"barrier_eV": {"rev-vdW-DF2": 3.15, "RPBE": 3.11, "BEEF-vdW": 2.99, "r²SCAN+rVV10": 3.14, "range": "0.16 eV, 5% of their mean size"}, "rev-vdW-DF2_zero_point_change_to_the_top_eV": -0.01, "rev-vdW-DF2_prefactor_at_300_°C_per_s": "5.3e+12", "log10_rate_constant_per_s": {"rev-vdW-DF2": [-20.7, -14.9, -10.8], "RPBE": [-20.4, -14.6, -10.5], "BEEF-vdW": [-19.1, -13.5, -9.6], "r²SCAN+rVV10": [-20.6, -14.8, -10.7], "range": [1.6, 1.4, 1.2]}}, "outward": {"barrier_eV": {"rev-vdW-DF2": 0.31, "RPBE": 0.24, "BEEF-vdW": 0.24, "r²SCAN+rVV10": 0.36, "range": "0.12 eV, 42% of their mean size"}, "rev-vdW-DF2_zero_point_change_to_the_top_eV": -0.05, "rev-vdW-DF2_prefactor_at_300_°C_per_s": "1.0e+13", "log10_rate_constant_per_s": {"rev-vdW-DF2": [10.2, 10.7, 11.1], "RPBE": [10.8, 11.3, 11.6], "BEEF-vdW": [10.9, 11.3, 11.6], "r²SCAN+rVV10": [9.6, 10.3, 10.7], "range": [1.3, 1.0, 0.9]}}, "top_in_rev-vdW-DF2": {"depth_Å": 0.27, "height_over_the_clean_face's_outermost_atoms_Å": -0.27, "nearest_neighbours_Å": {"Ir": [1.95, 2.01, 2.02, 2.06]}, "nearest_other_guest_Å": 2.55, "bader_charge_e": -0.86, "largest_move_of_a_film_atom_Å": 0.84, "strain_energy_of_the_film_without_its_guests_on_the_structures_mesh_eV": 2.77, "wavenumbers_cm-1": "506 546", "it_and_its_neighbours_Å": "O 0.00 0.00 -0.27; Ir -1.43 -0.79 0.79; Ir 0.20 1.93 0.24; Ir 1.77 -0.85 0.20; Ir 0.15 0.03 -2.32; O -2.52 -2.02 1.80; O 1.67 0.92 1.42"}, "minima_on_its_two_sides_in_rev-vdW-DF2": {"outer": {"is": "shallow", "depth_Å": 0.23, "eV_against_the_top_on_the_structures_mesh": -0.1}, "inner": {"is": "shallow", "depth_Å": 0.3, "eV_against_the_top_on_the_structures_mesh": -0.33}}}, "from the shallow state to the deep state": {"route": "PET-MAD's route has 3 saddles, of which DFT tried the highest 1. DFT tried the tops of 3 routes.", "inward": {"no_single_barrier_or_rate": "In rev-vdW-DF2 on the structures' mesh, the route passes a minimum 2.85 eV under this state, at a depth of -1.6 Å, from which it has to climb 5.67 eV. That minimum would hold the atom, and the top's height wouldn't give the time that this way takes.", "top_over_this_state_eV": {"rev-vdW-DF2": 2.8, "RPBE": 2.73, "BEEF-vdW": 2.71, "r²SCAN+rVV10": 3.07, "range": "0.36 eV, 13% of their mean size"}}, "outward": {"no_single_barrier_or_rate": "In rev-vdW-DF2 on the structures' mesh, the route passes a minimum 3.84 eV under this state, at a depth of -1.6 Å, from which it has to climb 2.85 eV. That minimum would hold the atom, and the top's height wouldn't give the time that this way takes.", "top_over_this_state_eV": {"rev-vdW-DF2": 1.85, "RPBE": 1.78, "BEEF-vdW": 1.74, "r²SCAN+rVV10": 2.07, "range": "0.33 eV, 18% of their mean size"}}, "top_in_rev-vdW-DF2": {"depth_Å": 2.8, "height_over_the_clean_face's_outermost_atoms_Å": -2.53, "nearest_neighbours_Å": {"Ir": [1.95, 2.09, 2.09, 2.36, 2.37]}, "nearest_other_guest_Å": 4.68, "bader_charge_e": -0.8, "largest_move_of_a_film_atom_Å": 1.09, "strain_energy_of_the_film_without_its_guests_on_the_structures_mesh_eV": 3.94, "wavenumbers_cm-1": "321 574", "it_and_its_neighbours_Å": "O 0.00 0.00 -2.53; Ir 1.24 0.71 -1.22; Ir -1.99 0.50 -2.16; Ir -0.56 -1.98 -2.16; Ir 0.81 -1.13 -4.45; Ir -0.57 1.27 -4.45; O -2.10 -1.21 1.47; O 2.20 1.29 1.57"}, "minima_on_its_two_sides_in_rev-vdW-DF2": {"outer": {"is": "shallow", "depth_Å": 1.67, "eV_against_the_top_on_the_structures_mesh": -2.17}, "inner": {"is": "deep", "depth_Å": 3.54, "eV_against_the_top_on_the_structures_mesh": -1.83}}}}, "doubts": ["Some of these results are doubtful; see the notes after them."], "notes_on_the_results": {"doubts": ["The top before the shallow state is mainly a motion of other atoms than the one that goes in, so its prefactors are rough."]}, "run_times": ["rev-vdW-DF2 single points on a crystal at several volumes in VASP (1 atoms): 359 s on 16 vCPUs (AMD EPYC).", "RPBE single points on a crystal at several volumes in VASP (1 atoms): 35 s on 16 vCPUs (AMD EPYC).", "BEEF-vdW single points on a crystal at several volumes in VASP (1 atoms): 226 s on 16 vCPUs (Intel Xeon).", "r²SCAN+rVV10 single points on a crystal at several volumes in VASP (1 atoms): 80 s on 16 vCPUs (AMD EPYC).", "a search with the learned potential PET-MAD, 9 runs (54 to 57 atoms): 19 to 6,100 s each on 16 vCPUs (AMD EPYC, Intel Xeon).", "rev-vdW-DF2 relaxation of a slab in VASP, with the learned potential PET-MAD choosing the steps, 16 runs (54 to 57 atoms): 878 to 3,228 s each on 16 vCPUs (AMD EPYC, Intel Xeon).", "rev-vdW-DF2 single point on a slab in VASP, with Bader's charges by critic2, 9 runs (54 to 57 atoms): 440 to 887 s each on 16 vCPUs (AMD EPYC, Intel Xeon).", "RPBE, BEEF-vdW and r²SCAN+rVV10 single points on a slab in VASP, 6 runs (54 to 57 atoms): 1,767 to 3,183 s each on 16 vCPUs (AMD EPYC, Intel Xeon).", "rev-vdW-DF2 test for spin in VASP (54 atoms): 1,408 s on 16 vCPUs (AMD EPYC).", "rev-vdW-DF2 test for spin, force constants of a guest, and single point without it in VASP, 5 runs (57 atoms): 2,382 to 2,916 s each on 16 vCPUs (AMD EPYC, Intel Xeon).", "rev-vdW-DF2 search for a saddle in VASP, with the learned potential PET-MAD choosing the steps, 6 runs (57 atoms): 1,594 to 4,329 s each on 16 vCPUs (AMD EPYC, Intel Xeon).", "rev-vdW-DF2 relaxations from a saddle's two sides in VASP, with the learned potential PET-MAD choosing the steps, 2 runs (57 atoms): 1,587 to 3,816 s each on 16 vCPUs (AMD EPYC, Intel Xeon).", "rev-vdW-DF2 band between two minima in VASP, with the learned potential PET-MAD choosing the steps (57 atoms): 8,107 s on 32 vCPUs (AMD EPYC).", "rev-vdW-DF2 relaxation of a molecule, and its single points in four functionals, in VASP, 2 runs (2 to 3 atoms): 132 to 209 s each on 16 vCPUs (AMD EPYC)."]}